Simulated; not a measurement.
{"formula": "TiTaV4", "space_group": "F-43m", "property": "plasma frequency and Fermi velocity", "method": {"name": "r²SCAN", "program": "The DFT code and BoltzTraP2 26.3.1", "known_error": "In our tests on 28 metals, its plasma frequencies missed the measured ones by 13% in the median and were mostly too high, most of all in the magnets Fe and FeSn, at 1.7 and 2.6 times the measured."}, "notes": ["BoltzTraP2 interpolated the bands from 511 irreducible k-points. The sums over the Fermi surface are at 300 K, without spin–orbit coupling. The plasma frequency is Drude's, unscreened. All electrons are taken to have one mean free path λ, which isn't calculated. Correlations that make electrons heavier are left out.", "These are the figures of the magnetic order that is given, and can change much with that order."], "caution": "The crystal's structure or ground state is in some doubt; see the notes after the results.", "structure": {"cell": {"a": 7.088}, "sites": [["Ti", "4a", 0, 0, 0], ["Ta", "4c", 0.25, 0.25, 0.25], ["V", "16e", 0.625, 0.625, 0.625]], "relaxed_in": "r²SCAN", "starting_structure": "a calculated one from the Alexandria database"}, "values": {"plasma_frequency_eV": 3.46, "rms_fermi_velocity_1e5_m_per_s": 1.93, "resistivity_times_mean_free_path_1e-16_ohm_m2": 9.5, "spin_polarisation_of_current_percent": 10}, "ground_state": {"method": "r²SCAN", "program": "dft", "energy_above_hull_meV_per_atom": 77, "magnetic_order": "ferromagnetic", "kind_of_order_is_decided_in_this_method": false}, "notes_on_the_results": {"notes": ["The mean plasma frequency is 2.57 eV for the majority spin and 2.32 eV for the minority spin, which add in squares. In these sums the two spins have 0.54 and 1.28 states per eV and atom, with root-mean-square velocities of 2.63 and 1.55 × 10⁵ m/s. With one relaxation time, the current's spin polarisation is 10%, in favour of the majority spin.", "The remaining notes are on the crystal's structure and ground state.", "The magnetic order is undecided, since the lowest states are too close to rank with confidence. DFT often gives a metal weak moments that the real one lacks, so this one's may not be real."]}, "run_times": {"this_property": ["r²SCAN single point with band energies, 2 runs (6 atoms, 1,024 k-points, spin-polarised): 22 s (bands at 35 k-points) and 24 s (bands at 84 k-points) on 4 vCPUs (AMD EPYC).", "r²SCAN single point with band energies, 5 runs (6 atoms, 1,024 k-points, spin-polarised): from 14 s (bands at 195 k-points) to 26 s (bands at 320 k-points) on 16 vCPUs (AMD EPYC), summing to 1.8 min.", "BoltzTraP2, band interpolation and Boltzmann transport, 4 runs (6 atoms): from 11 s (14 bands, 35 irreducible k-points) to 15 s (15 bands, 511 irreducible k-points) on 4 vCPUs (Intel Xeon), summing to 48 s.", "Together these used 35 vCPU-minutes."]}}